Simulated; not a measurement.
{"formula": "IrSnAs", "space_group": "P2_1/c", "property": "optical response and colour of a metal", "method": {"name": "r²SCAN", "program": "dft", "known_error": "In our tests on 21 metals, its reflectance near 633 nm missed the measured one by 4 percentage points in the median, but by 19 to 28 in copper, TiN and AuAl₂, and in an earlier test by 38 in VN."}, "notes": ["The spectrum is that of independent particles, without local fields or spin–orbit coupling. The free electrons' damping isn't calculated, but taken as 0.1 eV. The transitions between bands are smeared by 0.1 eV, and their lifetimes, which would smooth peaks and dips, are left out.", "A reflectance is a flat surface's at normal incidence, and the colour is that of its mirror reflection in daylight. They and ε are means over polarisations. The film is free-standing and has that mean ε, and the sunlight is AM1.5G. The sphere is far smaller than the wavelength, and a value for a range is a mean over photon energy. The dip is the lowest clear local minimum from 390 to 750 nm, and its place is only rough.", "The lowest plasmon is taken as the first energy at which ε₁ rises through zero with an ε₂ under 2, or under 5 if that zero is sharp. The strongest peak of energy loss can lie far higher. Over 8 eV ε₁ often grazes zero, so the plasmon can be many eV wide, and another zero could have counted. Its energy hasn't been tested against measurement."], "values": {"unscreened_plasma_energy_of_free_electrons_eV": 3.36, "least_unscreened_plasma_energy_over_polarisations_eV": 2.56, "polarisation_of_plasmon_and_onset": "in the direction in which the crystal conducts best", "lowest_plasmon_eV": 18.27, "interband_onset_eV": null, "reflectance_percent": {"450 nm": 45, "550 nm": 37, "633 nm": 37, "650 nm": 38}, "permittivity_at_633_nm": {"ε1": 5.8, "ε2": 9.8}, "dip_in_reflectance": {"wavelength_nm": 580, "reflectance_percent": 37}, "interband_ε2": {"0.5 eV": 64, "0.75 eV": 43, "1 eV": 25, "1.25 eV": 18, "1.5 eV": 14, "2 eV": 9.6, "3 eV": 18, "5 eV": 12}, "colour_CIELAB": {"L*": 68, "a*": 3, "b*": -8, "C*": 9}, "sunlight_absorbed_by_an_opaque_piece_percent": 50, "daylight_through_a_10_nm_film_percent": 37, "width_of_hyperbolic_range_eV": 0.0, "absorption_of_a_small_sphere_in_water_um2_per_um3": {"400 to 700 nm": 10, "700 to 1350 nm": 8.3}, "mean_interband_ε2_from_800_to_2500_nm": 30}, "structure": {"cell": {"a": 6.424, "b": 6.31, "c": 6.497, "beta": 112.39}, "sites": [["Ir", "4e", 0.2057, 0.0165, 0.1958], ["Sn", "4e", 0.3577, 0.6334, 0.1212], ["As", "4e", 0.1514, 0.1329, 0.8251]], "relaxed_in": "r²SCAN", "starting_structure": "a calculated one from the Alexandria database"}, "ground_state": {"method": "r²SCAN", "program": "dft", "energy_above_hull_meV_per_atom": 81, "magnetic_order": "none"}, "notes_on_the_results": {"notes": ["The free electrons' plasma energy is 3.36 eV (4.0 along b, 3.4 at 25° from a and 2.6 at 47° from c). The plasmon is given for light polarised in the direction in which the crystal conducts best. That polarisation's ε₁ first rises through zero at 1.81 eV, but with an ε₂ of 12 that is too damped to count as a plasmon. The lowest zero that is sharp, or has little loss, is the plasmon at 18.27 eV.", "Up to 8 eV, the mean ε₂ of the transitions between bands has a local peak of 18 at 3.0 eV. For light polarised in the direction in which the crystal conducts best, the ε₂ of the transitions between bands is already over 1 at 0.3 eV, the lowest energy that is looked at, so no onset is given. A clear window, in which it stays under 1 just above the plasmon, is looked for only where the plasmon lies under 5 eV.", "At 633 nm, depending on the polarisation, the reflectance runs from 34 to 41%, a contrast of 6 points by the unrounded values.", "Between 0.5 and 5 eV, a small sphere of it in water absorbs with its most prominent peak at 1.64 eV, where its cross-section for each volume is 14 μm² per μm³ and ε is −0.29 + 9.8i for the polarisation that absorbs most. By 5 eV that cross-section has risen further, to 47. The sphere's plasmon needs ε₁ near −3.5 and a small ε₂.", "From 0.92 eV to 1.80 eV, ε₁ is negative for one polarisation and positive for another, and that is the widest of several such stretches. But to count as hyperbolic it has to be larger in size than ε₂ in both, and no such range is 0.05 eV wide. Within that stretch it comes nearest at 1.58 eV, where ε is −3.8 + 15i along b and 2.9 + 11i at 38° from a."]}, "run_times": {"this_property": ["r²SCAN single point with independent-particle optics (12 atoms, 240 k-points, 120-point k-mesh for the optics, 184 bands, k·p interpolation between the k-points): 48 s on 16 vCPUs (AMD EPYC)."]}}